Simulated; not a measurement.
{"formula": "BaGa2Ge2", "space_group": "Cmcm", "property": "optical response and colour of a metal", "method": {"name": "r²SCAN", "program": "dft", "known_error": "In our tests on 21 metals, its reflectance near 633 nm missed the measured one by 4 percentage points in the median, but by 19 to 28 in copper, TiN and AuAl₂, and in an earlier test by 38 in VN."}, "notes": ["The spectrum is that of independent particles, without local fields or spin–orbit coupling. The free electrons' damping isn't calculated, but taken as 0.1 eV. The transitions between bands are smeared by 0.1 eV, and their lifetimes, which would smooth peaks and dips, are left out.", "A reflectance is a flat surface's at normal incidence, and the colour is that of its mirror reflection in daylight. They and ε are means over polarisations. The film is free-standing and has that mean ε, and the sunlight is AM1.5G. The sphere is far smaller than the wavelength, and a value for a range is a mean over photon energy.", "The lowest plasmon is taken as the first energy at which ε₁ rises through zero with an ε₂ under 2, or under 5 if that zero is sharp. The strongest peak of energy loss can lie far higher. Over 8 eV ε₁ often grazes zero, so the plasmon can be many eV wide, and another zero could have counted. Its energy hasn't been tested against measurement."], "caution": "The crystal's structure or ground state is in some doubt; see the notes after the results.", "values": {"unscreened_plasma_energy_of_free_electrons_eV": 2.18, "least_unscreened_plasma_energy_over_polarisations_eV": 1.77, "polarisation_of_plasmon_and_onset": "along a", "lowest_plasmon_eV": 12.34, "interband_onset_eV": null, "reflectance_percent": {"450 nm": 58, "550 nm": 54, "633 nm": 56, "650 nm": 56}, "permittivity_at_633_nm": {"ε1": 15, "ε2": 32}, "interband_ε2": {"0.5 eV": 15, "0.75 eV": 11, "1 eV": 11, "1.25 eV": 13, "1.5 eV": 20, "2 eV": 31, "3 eV": 22, "5 eV": 6.9}, "colour_CIELAB": {"L*": 79, "a*": 2, "b*": -2, "C*": 3}, "sunlight_absorbed_by_an_opaque_piece_percent": 48, "daylight_through_a_10_nm_film_percent": 15, "width_of_hyperbolic_range_eV": 0.0, "absorption_of_a_small_sphere_in_water_um2_per_um3": {"400 to 700 nm": 9.0, "700 to 1350 nm": 2.4}, "mean_interband_ε2_from_800_to_2500_nm": 14}, "structure": {"cell": {"a": 4.389, "b": 10.817, "c": 10.184}, "sites": [["Ba", "4c", 0, 0.0878, 0.25], ["Ga", "8f", 0, 0.3874, 0.0335], ["Ge", "8f", 0, 0.1995, 0.6246]], "relaxed_in": "r²SCAN", "starting_structure": "a calculated one, made by putting other elements into a structure from the Materials Project or the Crystallography Open Database and relaxing it with the learned potential PET-OMat"}, "ground_state": {"method": "r²SCAN", "program": "dft", "energy_above_hull_meV_per_atom": 20, "magnetic_order": "none"}, "notes_on_the_results": {"notes": ["The free electrons' plasma energy is 2.18 eV (2.5 along a, 2.2 along b and 1.8 along c). The plasmon is given for light polarised along a, where the crystal conducts best. That polarisation's ε₁ first rises through zero at 0.41 eV, but with an ε₂ of 28 that is too damped to count as a plasmon. The lowest zero that is sharp, or has little loss, is the plasmon at 12.34 eV.", "Up to 8 eV, the mean ε₂ of the transitions between bands has a local peak of 32 at 2.0 eV. For light polarised along a, the ε₂ of the transitions between bands is already over 1 at 0.3 eV, the lowest energy that is looked at, so no onset is given. A clear window, in which it stays under 1 just above the plasmon, is looked for only where the plasmon lies under 5 eV.", "At 633 nm, depending on the polarisation, it reflects 54% along a, 53% along b and 62% along c, a contrast of 9 points.", "The absorption of a small sphere of it in water has no strong, clear peak between 0.5 and 5 eV, but rises to 66 μm² per μm³ by 5 eV. The sphere's plasmon needs ε₁ near −3.5 and a small ε₂.", "From 2.38 eV to 2.97 eV, ε₁ is negative for one polarisation and positive for another, and that is the widest of several such stretches. But to count as hyperbolic it has to be larger in size than ε₂ in both, and no such range is 0.05 eV wide. Within that stretch it comes nearest at 2.80 eV, where ε is 7.3 + 29i along a, −0.58 + 24i along b and −6.2 + 24i along c.", "The remaining notes are on the crystal's structure and ground state.", "The crystal lies 20 meV per atom above another structure of this formula, one built by analogy with a form of BaAl₂Ge₂, in space group Pnma."]}, "run_times": {"this_property": ["r²SCAN single point with independent-particle optics (10 atoms, 240 k-points, 60-point k-mesh for the optics, 144 bands, k·p interpolation between the k-points): 67 s on 4 vCPUs (AMD EPYC)."]}}